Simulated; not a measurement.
{"material": "amorphous Si₉₅Y₅ oxynitride with 81% N", "family": "silicate glasses and oxynitrides", "design": {"base": "Si", "second": "Y", "second_percent": 5, "third": null, "third_percent": 0, "fourth": null, "fourth_percent": 0, "nitrogen": 81}, "nominal_atomic_percent": {"N": 47.33, "O": 11.1, "Si": 39.49, "Y": 2.08}, "method": "One cell of this glass, which learned potentials quenched from the melt and DFT then relaxed. One cell's values scatter about the glass's. Springs kept the hot anions from pairing. So fast a quench leaves more disorder than a real glass has, and the composition may really crystallise or unmix. VASP then calculated the cells in r²SCAN+rVV10 at one k-point, without spin. A cell counts as relaxed if no force is over 0.15 eV/Å. A learned potential proposes how the ions follow a strain or a field, and directions in which it slides are pinned. That can leave one cell's modulus a fifth too high. The moduli are Voigt's averages, an upper bound. Neighbours are counted within 1.32 times the cation's usual distance to its three nearest anions, and their means are over the cations. The mean bond length averages each kind of bond's median. The formation energy is from the elements' crystals and molecules, whose runs had their own cutoff and k-meshes, with no correction. The electrons' responses are plain r²SCAN's. The spectrum is of independent electrons on a finer mesh, with the empty bands raised by HSE06's shift. Tauc's line is fitted where α is 30,000 to 200,000 per cm, and no gap is given where it ends well below the cells' lowest transitions. The index is at 633 nm, from ε∞ in a finite field, with that spectrum's dispersion.", "check_against_measurements": {"summary": "Against measurements on dense films and bulk glasses of oxides and oxynitrides, this method's mean error, and its root-mean-square error in a change, were: density 1% low and 5% (45 cases); Young's modulus 18% low and 21% (29 cases); index 1% high and 3% (34 cases); dielectric constant κ 3% low and 37% (76 cases); Tauc gap 13% low and 23% (31 cases, and 1 with no value). Over amorphous materials of all sorts, they were 1% high and 2% for 50 bond lengths, and 1% high and 13% for 53 coordination numbers. No formation energy or thermal conductivity was compared.", "properties": {"density": {"bar": "met", "least_change_taken_as_resolved": "12%"}, "Young's modulus": {"bar": "missed, with an error in a change of 21% (23% among films), against a bar of 11% and 64% for predicting no change", "least_change_taken_as_resolved": "26%"}, "refractive index": {"bar": "missed, with an error in a change of 4.1% among films, against a bar of 3.5% and 19% for predicting no change", "least_change_taken_as_resolved": "7%"}, "dielectric constant κ": {"bar": "missed, with an error in a change of 37% (45% among films), against a bar of 15% and 90% for predicting no change", "least_change_taken_as_resolved": "45%"}, "Tauc gap": {"bar": "missed, with an error in a change of 23%, against a bar of 9% and 39% for predicting no change", "least_change_taken_as_resolved": "26%"}, "mean bond length": {"bar": "missed, with an error in a change of 2.7% among films, against a bar of 2% and 22% for predicting no change", "least_change_taken_as_resolved": "4%"}, "mean coordination number": {"bar": "missed, with an error in a change of 13% (15% among films), against a bar of 10% and 69% for predicting no change", "least_change_taken_as_resolved": "17%"}}}, "atoms_in_the_cell": {"N": 46, "O": 12, "Si": 39, "Y": 2}, "density_g_per_cm3": 3.238, "youngs_modulus_gpa": 231.93, "mean_coordination": 4.146, "mean_bond_length_angstrom": 1.773, "formation_energy_ev_per_atom": -1.456, "static_dielectric_constant": 8.991, "refractive_index": 1.997, "tauc_gap_ev": 4.367, "bulk_modulus_gpa": 155.421, "shear_modulus_gpa": 92.677, "electronic_dielectric_constant": 3.879, "hse06_gap_between_levels_at_gamma_ev": 4.263, "failures": [], "structure_from_the_learned_potential": {"cubic_cell_side_angstrom": 10.271, "positions_angstrom": {"N": [[4.434, 8.87, 4.971], [1.411, 2.928, 10.077], [1.871, 3.761, 2.617], [3.806, 1.91, 1.21], [3.728, 9.46, 2.238], [4.48, 4.269, 6.85], [9.114, 9.42, 4.249], [7.845, 7.703, 8.487], [0.581, 5.954, 1.886], [9.209, 3.515, 6.518], [5.833, 2.189, 5.642], [8.893, 9.805, 0.199], [3.182, 6.343, 3.313], [3.395, 4.674, 0.873], [0.64, 7.195, 4.415], [8.34, 6.201, 6.198], [7.575, 7.143, 0.572], [9.726, 0.97, 6.1], [9.941, 4.84, 4.335], [2.44, 7.199, 0.818], [1.548, 2.954, 7.131], [5.461, 5.816, 9.272], [2.28, 4.702, 5.214], [2.504, 7.417, 6.07], [1.617, 9.786, 4.906], [6.379, 8.534, 2.889], [2.795, 5.549, 8.031], [8.25, 6.773, 3.557], [3.007, 1.872, 4.429], [9.299, 3.633, 2.038], [2.881, 9.744, 10.169], [8.03, 4.886, 9.278], [8.947, 0.938, 2.488], [6.97, 4.253, 5.152], [0.099, 8.599, 1.987], [5.588, 5.845, 1.872], [5.718, 6.387, 4.622], [6.587, 2.35, 2.223], [9.809, 8.672, 6.755], [7.09, 8.424, 5.681], [6.109, 0.848, 9.902], [0.929, 0.484, 8.385], [8.295, 2.3, 10.214], [0.32, 2.149, 4.282], [1.384, 0.748, 2.14], [4.56, 4.022, 3.888]], "O": [[7.886, 1.875, 4.605], [6.944, 2.808, 7.8], [0.454, 5.838, 7.119], [3.368, 1.812, 8.579], [5.07, 7.105, 7.105], [8.256, 0.347, 8.143], [10.079, 7.232, 9.951], [5.759, 3.48, 10.269], [3.29, 9.738, 7.285], [5.569, 0.545, 3.661], [5.101, 8.055, 0.532], [1.713, 8.069, 8.466]], "Si": [[9.905, 6.298, 3.377], [7.743, 8.404, 3.995], [2.576, 3.161, 1.036], [6.307, 1.897, 3.916], [2.202, 9.611, 8.613], [0.223, 2.459, 6.103], [0.754, 7.479, 1.033], [2.159, 6.394, 4.722], [5.322, 3.824, 5.426], [7.157, 6.332, 9.33], [9.649, 5.13, 6.07], [2.925, 3.476, 4.025], [4.517, 5.739, 7.837], [5.521, 1.939, 0.855], [8.681, 8.152, 9.998], [2.68, 4.255, 6.827], [2.895, 0.437, 1.377], [1.758, 6.791, 7.49], [7.307, 3.409, 9.306], [0.211, 8.739, 5.066], [1.765, 2.081, 8.64], [8.304, 7.792, 6.839], [2.397, 5.778, 1.857], [4.779, 5.664, 3.391], [7.56, 2.956, 6.126], [8.293, 2.336, 1.737], [0.176, 3.589, 3.254], [7.836, 0.671, 9.713], [4.942, 9.394, 3.397], [3.57, 8.449, 0.827], [6.256, 7.446, 1.546], [9.992, 10.149, 1.656], [2.94, 9.061, 5.766], [4.999, 5.014, 0.462], [9.204, 0.893, 4.291], [9.755, 0.014, 7.454], [5.51, 7.722, 5.662], [7.382, 5.864, 4.802], [1.721, 0.99, 3.891]], "Y": [[9.977, 4.506, 0.105], [5.113, 1.174, 7.718]]}}, "structure_relaxed_by_dft": {"cubic_cell_side_angstrom": 10.265, "positions_angstrom": {"N": [[4.439, 8.875, 4.975], [1.406, 2.941, 10.067], [1.875, 3.781, 2.612], [3.804, 1.896, 1.211], [3.706, 9.428, 2.24], [4.479, 4.28, 6.846], [9.114, 9.412, 4.234], [7.839, 7.709, 8.479], [0.571, 5.955, 1.9], [9.201, 3.5, 6.513], [5.826, 2.183, 5.639], [8.906, 9.807, 0.19], [3.184, 6.332, 3.312], [3.409, 4.655, 0.882], [0.643, 7.196, 4.408], [8.337, 6.2, 6.194], [7.574, 7.154, 0.575], [9.726, 0.958, 6.083], [9.936, 4.835, 4.345], [2.436, 7.164, 0.809], [1.55, 2.952, 7.123], [5.456, 5.814, 9.272], [2.283, 4.705, 5.212], [2.499, 7.42, 6.069], [1.627, 9.783, 4.896], [6.37, 8.537, 2.884], [2.79, 5.554, 8.031], [8.243, 6.771, 3.555], [3.003, 1.881, 4.425], [9.296, 3.634, 2.037], [2.88, 9.728, 10.166], [8.018, 4.887, 9.272], [8.937, 0.937, 2.489], [6.97, 4.25, 5.154], [0.132, 8.606, 1.986], [5.597, 5.834, 1.874], [5.714, 6.383, 4.622], [6.584, 2.361, 2.223], [9.807, 8.666, 6.744], [7.093, 8.416, 5.672], [6.109, 0.845, 9.901], [0.928, 0.49, 8.376], [8.29, 2.301, 10.207], [0.317, 2.145, 4.271], [1.38, 0.758, 2.131], [4.57, 4.011, 3.886]], "O": [[7.87, 1.861, 4.607], [6.944, 2.791, 7.792], [0.453, 5.834, 7.119], [3.371, 1.813, 8.585], [5.074, 7.106, 7.105], [8.251, 0.345, 8.134], [10.073, 7.22, 9.95], [5.761, 3.476, 10.261], [3.287, 9.735, 7.284], [5.518, 0.571, 3.623], [5.09, 8.039, 0.532], [1.707, 8.071, 8.465]], "Si": [[9.893, 6.294, 3.385], [7.74, 8.405, 3.981], [2.577, 3.149, 1.032], [6.282, 1.905, 3.909], [2.196, 9.612, 8.613], [0.225, 2.452, 6.095], [0.759, 7.469, 1.036], [2.162, 6.396, 4.719], [5.323, 3.821, 5.431], [7.151, 6.339, 9.327], [9.638, 5.119, 6.08], [2.926, 3.486, 4.025], [4.512, 5.739, 7.84], [5.518, 1.93, 0.86], [8.679, 8.154, 9.99], [2.677, 4.258, 6.827], [2.894, 0.425, 1.378], [1.756, 6.794, 7.489], [7.301, 3.404, 9.294], [0.22, 8.736, 5.061], [1.762, 2.085, 8.631], [8.299, 7.791, 6.833], [2.389, 5.745, 1.865], [4.781, 5.656, 3.389], [7.556, 2.944, 6.119], [8.286, 2.339, 1.738], [0.175, 3.592, 3.255], [7.832, 0.671, 9.705], [4.932, 9.39, 3.391], [3.555, 8.423, 0.825], [6.251, 7.438, 1.548], [9.994, 10.152, 1.651], [2.941, 9.057, 5.763], [5.002, 5.009, 0.466], [9.194, 0.891, 4.29], [9.75, 0.011, 7.443], [5.512, 7.72, 5.658], [7.377, 5.857, 4.796], [1.722, 0.993, 3.889]], "Y": [[9.965, 4.522, 0.109], [5.099, 1.148, 7.716]]}}, "run_times": ["melt and quench on the learned potential PET-MAD-S 1.6 (with VASP's single points, to correct its pressure), 6 runs (99 to 101 atoms): 6,646 to 6,869 s each on 4 vCPUs (AMD EPYC).", "r²SCAN+rVV10 relaxation in VASP, 6 runs (99 to 101 atoms): 277 to 424 s each on 16 vCPUs (AMD EPYC, Intel Xeon).", "r²SCAN response to a field in VASP, 4 runs (99 to 101 atoms): 569 to 1,382 s each on 16 vCPUs (AMD EPYC, Intel Xeon).", "r²SCAN+rVV10 force constants in VASP, 4 runs (99 to 101 atoms): 339 to 445 s each on 16 vCPUs (AMD EPYC, Intel Xeon).", "r²SCAN+rVV10 elastic constants in VASP, 6 runs (99 to 101 atoms): 504 to 867 s each on 16 vCPUs (AMD EPYC, Intel Xeon).", "HSE06 levels in VASP, 4 runs (99 to 101 atoms): 116 to 256 s each on 16 vCPUs (Intel Xeon).", "r²SCAN optical spectrum in VASP, 4 runs (99 to 101 atoms): 300 to 907 s each on 16 vCPUs (AMD EPYC, Intel Xeon)."]}